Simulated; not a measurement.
{"formula": "MnP2O7", "space_group": "P-1", "property": "lattice thermal conductivity", "of": {"temperature_K": 600}, "method": {"name": "the phonons' Boltzmann equation with three-phonon, four-phonon and isotope scattering but none by spins, and wave-like tunnelling between branches, on forces from r²SCAN+U", "program": "The DFT code, phono3py 4.13 and FourPhonon 1.3, with our own scripts for the force constants", "known_error": "In our test of r²SCAN near 300 K on 44 crystals that are bonded in three dimensions, it lay typically 13% above single crystals' measured values and 50% above polycrystals', and one in ten was off by a factor of 2. None of those was a metal or a magnet, or held hydrogen."}, "notes": ["The crystal is taken as perfectly ordered, and any mixing of its elements on one kind of site, as in a solid solution, would usually lower the conductivity, and greatly if their masses differ widely.", "The conductivity is a mean over directions, for the perfect lattice as it is at 0 K, whether or not that survives to this temperature.", "The force constants were fitted to the forces in 70 randomly displaced supercells, with Born charges found by perturbation theory with PBEsol+U, on the crystal as relaxed in that, with a U of 3.9 eV on Mn.", "The forces are those of the antiferromagnetic state that was calculated, at 0 K. Heat that the spins carry is left out, and so is their scattering of phonons. That scattering would lower the lattice's part, above all where the spins are disordered. In our test at 300 K, MnF₂, MnO and MnTe, and NiO and Fe₂O₃ with a U, came out at 0.7 to 1.4 times their measured conductivities, but Cr₂O₃ at 3.4 times.", "The strongest bonds set the cubic forces' share, which says little of a loosely held atom.", "The carriers' medians are weighted by the heat that each mode carries, and that of the free path needn't be the product of the other two. These medians follow whichever modes still carry the heat, so more scattering can raise them.", "Branches are counted from the lowest at each wavevector.", "The phonons' mesh has 315 wavevectors, and a listed mode's share of the heat is that of all its equivalent wavevectors together. The modes nearest Γ also stand for the longer waves that the mesh misses, so their shares, and those of the lowest frequencies, depend on the mesh. The four-phonon rates are sampled at random, so the lifetime and share of a mode that is scattered mostly that way can be far off.", "Tunnelling between branches is in the conductivity, and is left out of the shares of the heat and of the medians.", "An element's sites are numbered in the order in which the structure lists them.", "The heat capacity and the diffusivity too are the vibrations' alone.", "Wavevectors q are in the reciprocal axes of the conventional cell.", "The remaining notes are on the crystal's structure and ground state.", "In our tests on oxides, the gap in r²SCAN with a U missed measured ones by 0.5 eV on average, and was about as often too wide as too narrow.", "r²SCAN+U can choose the wrong magnetic order, or give one to a crystal that really has none."], "values": {"conductivity_W_per_m_K": 4.0, "conductivity_by_axis_W_per_m_K": {"a": 5.1, "b": 4.0, "c": 3.2}, "principal_conductivities_W_per_m_K": [2.8, 3.9, 5.3], "isotopically_pure_conductivity_W_per_m_K": 4.0, "conductivity_in_100_nm_grains_W_per_m_K": 3.4, "conductivity_by_axis_within_one_100_nm_grain_W_per_m_K": {"a": 4.3, "b": 3.4, "c": 2.7}, "frequency_below_which_heat_is_carried_in_100_nm_grains_cm-1": {"50%": 109, "90%": 360}, "percent_of_heat_by_the_lowest_three_branches_in_100_nm_grains": 52, "lattice_thermal_diffusivity_mm2_per_s": 1.3, "isochoric_heat_capacity_MJ_per_m3_K": 2.97, "heat_carriers": {"median_free_path_nm": 9.0, "median_speed_km_per_s": 3.6, "median_lifetime_ps": 2.6, "percent_of_heat_capacity_that_carries_half_the_heat": 1.1}, "frequency_below_which_heat_is_carried_cm-1": {"50%": 85, "90%": 327}, "percent_of_heat_by_frequency_cm-1": {"0 to 50": 21, "50 to 100": 35, "100 to 150": 14, "150 to 200": 11, "200 to 250": 4, "250 to 300": 3, "300 to 350": 3, "350 to 400": 3, "400 to 450": 1, "450 to 500": 1, "over 500": 4}, "percent_of_heat_by_branch": {"1": 20, "2": 25, "3": 15, "4": 3, "5": 5, "6": 4, "7 to 60": 29}, "modes_that_carry_the_most_heat": [{"branch": 3, "at": "q = (1/9, 0, 0)", "equivalent_wavevectors": 2, "frequency_cm-1": 61, "speed_km_per_s": 7.5, "lifetime_ps": 9.9, "percent_of_heat": 3.5}, {"branch": 2, "at": "q = (0, 0, 1/5)", "equivalent_wavevectors": 2, "frequency_cm-1": 46, "speed_km_per_s": 5.8, "lifetime_ps": 13, "percent_of_heat": 3.0}, {"branch": 2, "at": "q = (1/9, 0, 0)", "equivalent_wavevectors": 2, "frequency_cm-1": 37, "speed_km_per_s": 4.9, "lifetime_ps": 18, "percent_of_heat": 2.6}, {"branch": 3, "at": "q = (0, 0, 1/5)", "equivalent_wavevectors": 2, "frequency_cm-1": 53, "speed_km_per_s": 6.8, "lifetime_ps": 6.7, "percent_of_heat": 2.2}, {"branch": 3, "at": "q = (0, 1/7, 0)", "equivalent_wavevectors": 2, "frequency_cm-1": 47, "speed_km_per_s": 6.4, "lifetime_ps": 9.6, "percent_of_heat": 2.1}, {"branch": 2, "at": "q = (1/9, −1/7, 0)", "equivalent_wavevectors": 2, "frequency_cm-1": 52, "speed_km_per_s": 5.3, "lifetime_ps": 11, "percent_of_heat": 1.9}, {"branch": 2, "at": "q = (0, 1/7, 0)", "equivalent_wavevectors": 2, "frequency_cm-1": 38, "speed_km_per_s": 5.3, "lifetime_ps": 10, "percent_of_heat": 1.6}, {"branch": 1, "at": "q = (0, 0, 1/5)", "equivalent_wavevectors": 2, "frequency_cm-1": 34, "speed_km_per_s": 4.4, "lifetime_ps": 10, "percent_of_heat": 1.4}], "heat_capacity_weighted_anharmonic_linewidth_percent_of_frequency": 2.6, "cubic_forces_at_classical_thermal_displacements_percent_of_harmonic": 18, "four_phonon_percent_of_heat_carrying_phonons_scattering": 25, "tunnelling_percent_of_conductivity": 16}, "structure": {"cell": {"a": 4.684, "b": 6.744, "c": 7.778, "alpha": 91.31, "beta": 92.82, "gamma": 105.45}, "sites": [["Mn", "1a", 0, 0, 0], ["Mn", "1h", 0.5, 0.5, 0.5], ["P", "2i", 0.0229, 0.6378, 0.2616], ["P", "2i", 0.3886, 0.7544, 0.8109], ["O", "2i", 0.1231, 0.8289, 0.1579], ["O", "2i", 0.1452, 0.3331, 0.5816], ["O", "2i", 0.1929, 0.534, 0.864], ["O", "2i", 0.2045, 0.9081, 0.8236], ["O", "2i", 0.2954, 0.5626, 0.3047], ["O", "2i", 0.3448, 0.2093, 0.0618], ["O", "2i", 0.4548, 0.7344, 0.622]], "relaxed_in": "r²SCAN+U (U = 1.7 eV on Mn)", "starting_structure": "a calculated one from the Materials Project"}, "ground_state": {"method": "r²SCAN+U", "program": "dft", "energy_above_hull_meV_per_atom": 0, "magnetic_order": "antiferromagnetic"}, "notes_on_the_results": {"notes": ["The direction of the lowest principal value lies 37° from c.", "The conductivity would be 36% higher without four-phonon scattering, and 1% lower in the relaxation-time approximation.", "Our own correction for the longest sound waves, which phono3py's mesh samples poorly, gives 12% of the conductivity.", "The grains' walls are taken to scatter every phonon. The conductivity in grains includes 0.65 W/(m K) of tunnelling, which was calculated again with the walls' scattering added to the modes' widths. The values by axis within one grain include tunnelling.", "Tunnelling isn't calculated again for the mean values without four-phonon scattering and with one isotope of each element, but is held at 0.65 W/(m K).", "By the fitted force constants, the lowest optical mode at Γ is 95 cm⁻¹, with 87% of its kinetic energy on O (33% on O4 and 27% on O6) and 13% on P; and the lowest mode of the waves that double the cell, at q = (0, 1/2, 1/2), is 53 cm⁻¹, with 52% of its kinetic energy on O (12% on O5 and 11% on O7), 31% on Mn (19% on Mn2 and 12% on Mn1) and 17% on P (10% on P2). A mode can be low because its atoms are heavy, so these shares needn't show which atom is held most loosely.", "A separate calculation of its harmonic spectrum, by frozen waves, found no imaginary mode at its own wavevectors."]}, "run_times": {"this_property": ["Drawing of randomly displaced supercells: 4 s on 4 vCPUs (AMD EPYC).", "r²SCAN+U single point, 74 runs (spin-polarised): from 27 s (120 atoms, 4 k-points) to 2.9 min (200 atoms, 2×2×2 k-mesh) on 16 vCPUs (AMD EPYC), summing to 99 min.", "PBEsol+U single point, 2 runs (40 atoms, spin-polarised): 12 s (20 k-points) and 39 s (90 k-points) on 16 vCPUs (AMD EPYC).", "PBEsol+U relaxation (40 atoms, 20 k-points, spin-polarised, 7 steps): 22 s on 16 vCPUs (AMD EPYC).", "PBEsol+U single point with band energies, 2 runs (40 atoms, 90 k-points, spin-polarised): 42 s (bands at 37 k-points) and 61 s (bands at 76 k-points) on 16 vCPUs (AMD EPYC).", "PBEsol+U DFPT permittivity and Born charges with their ground state (40 atoms, 40 k-points, further k-points of its own for the field's response, spin-polarised): 3.6 min on 16 vCPUs (AMD EPYC).", "phono3py and FourPhonon, phonon Boltzmann transport with three-phonon scattering and randomly sampled four-phonon processes, after a fit of force constants to given forces (20 atoms, 315 three-phonon q-points): 15 min on 16 vCPUs (AMD EPYC).", "Together these used 32 vCPU-hours."]}}